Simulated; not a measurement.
{"step": "CH3CH2CH2CH2* → CH3CH2CH2CH* + H*", "face": "Co(0001)", "about": "Part of a network of reactions for the thermal atomic layer deposition of Co on itself. The slab was cut from the crystal at rev-vdW-DF2's lattice (a = 2.478, c = 4.003 Å), and is 6.0 Å thick, with its lowest 50% of atoms held. It's a magnet in rev-vdW-DF2, with up to 1.7 μB on an atom, and the learned potentials that proposed its structures take no spin. In rev-vdW-DF2's tests of this slab with Cl, CO and an adatom, a finer k-mesh than the energies' moved an energy of adsorption by up to 0.02 eV (1.2%), a wider cell (where the site was the same) by 0.01 eV (0.7%), and more held layers by 0.02 eV (0.9%), where the percentages are of those energies' mean size. r²SCAN+rVV10 makes the clean slab a stronger magnet than rev-vdW-DF2 does (1.80 μB an atom against 1.67), and can stand apart on it: counted from CH₄ and H₂, it puts a C atom 0.67 eV higher, against at most 0.13 on the pure metals without spin.", "method": "Plane-wave PAW DFT in our DFT code. rev-vdW-DF2 made the structures and vibrations, from starts that learned potentials proposed, and r²SCAN+rVV10, optB88-vdW and RPBE are single points on those structures. optB88-vdW is close kin to rev-vdW-DF2, so their agreement shows little, and RPBE has no dispersion, so it binds large fragments too weakly. A star marks what is adsorbed. Each fragment is alone in its cell on a clean face, where a film that grows is crowded and rough. Energies are electronic, with no zero-point energy unless they say so. The slab is Co64, with its lowest 32 atoms held, in a cell of 0.85 nm² by 25 Å, with a dipole correction. Its k-mesh is 2×2 shifted for structures and 3×3 shifted for energies, which are extrapolated from a Gaussian smearing of 0.2 eV. Each energy had a search for lower electronic states. rev-vdW-DF2's also tested for a magnet, and the other methods have spin only where it found one. Wavenumbers are with the slab held still, so by the reduced mass the stretch of a bond to one of its atoms is too low, by up to about half where that atom is much the lighter. Reactants and products are each at their lowest found, and apart, from runs that aren't among those timed here. Atoms count as bonded within 1.22 times the sum of their covalent radii plus 0.1 Å, and hollows of different stacking aren't told apart.", "search": "The learned potential PET-MAD began 18 scans and 40 guesses with the bonds half made, and refined the lowest, which it also tried at 24 other places. Another learned potential climbed from 32 copies of the lowest tops. DFT tried 4 of the lowest paths, and a lower one may exist. Moves between sites and conformers are taken to be faster than the step. One calculator jumped between all these structures, which is the likely cause of any warning on its trajectory's energy.", "known_errors": ["Against 15 barriers of small molecules on Ru, Rh, Ir and NiAl, derived from measurements (three are those of functionals that match molecular beams, one of them RPBE), the mean absolute error was 0.41 eV (46% of the mean size) in rev-vdW-DF2, 0.50 (55%) in r²SCAN+rVV10, 0.35 (39%) in optB88-vdW and 0.16 (18%) in RPBE. On average rev-vdW-DF2 put the 7 from the gas 0.56 eV (77%) too low, the 5 splittings on the surface 0.29 eV (31%) too low and the 3 recombinations 0.28 eV (22%) too high. In rev-vdW-DF2, 29 differences between them of over 0.2 eV (0.87 on average) were 58% off, and 86% had the right sign. So rev-vdW-DF2 missed our pass mark (0.2 eV and 25%, with differences under 50% off and 85% right in sign). RPBE met it. Trends between faces are barely tested. No measured case had a halogen, a precursor or a large ligand, or was on Mo or a silicide.", "A random 162 steps were searched again on PET-MAD alone, about three times as hard and from another seed. In rev-vdW-DF2 its top was over 0.1 eV lower (about 14% of a typical barrier) in 24, and that much higher in 11. Only 10 of the lower ones were converged saddles that lead to the products, and those were at most 0.5 eV lower.", "As a test of the program alone, VASP made r²SCAN+rVV10 single points on the same structures for 1099 steps of smaller fragments without spin. Its barriers differed from our DFT code's by a mean 0.004 eV (0.6% of their mean size), and by at most 0.03."], "outcome": "The top is a saddle that was converged on DFT's forces, with a negative curvature along its mode. DFT relaxations from its two sides gave the structures before and after it. Those could stop at 0.05 eV/Å, so either may be a shelf and no true minimum.", "top_above_the_reactants_eV": {"rev-vdW-DF2": 0.51, "r²SCAN+rVV10": 0.78, "optB88-vdW": 0.52, "RPBE": 0.53, "range": "0.27 eV, 46% of their mean size (0.27 eV without RPBE)"}, "reaction_energy_eV": {"rev-vdW-DF2": -0.11, "r²SCAN+rVV10": 0.2, "optB88-vdW": -0.1, "RPBE": -0.12, "range": "0.32 eV, 242% of their mean size (0.31 eV without RPBE)", "signs": "differ"}, "rates": {"about": "By transition-state theory, at kT/h over the highest in free energy of the top and the two sides, with no tunnelling, diffusion or count of equivalent paths. Where two fragments meet, a constant is per site, and is to be multiplied by both coverages. The adsorbate's atoms vibrate harmonically on a rigid slab, with imaginary modes and those under 50 cm⁻¹ raised to that, which understates the entropy of what is loosely bound.", "°C": [200, 300, 400], "forward": {"rev-vdW-DF2_zero_point_change_to_the_top_eV": -0.11, "rev-vdW-DF2_prefactor_over_the_top_at_300_°C_per_s": "1.1e+13", "log10_rate_constant_per_s": {"rev-vdW-DF2": [8.7, 9.5, 10.1], "r²SCAN+rVV10": [5.8, 7.1, 8.1], "optB88-vdW": [8.6, 9.4, 10.0], "RPBE": [8.5, 9.3, 10.0], "range": [2.9, 2.4, 2.0], "range_without_RPBE": [2.9, 2.4, 2.0]}}, "backward": {"rev-vdW-DF2_zero_point_change_to_the_top_eV": -0.01, "rev-vdW-DF2_prefactor_over_the_top_at_300_°C_per_s": "9.5e+12", "log10_rate_constant_per_s": {"rev-vdW-DF2": [6.5, 7.7, 8.5], "r²SCAN+rVV10": [6.9, 8.0, 8.8], "optB88-vdW": [6.5, 7.7, 8.5], "RPBE": [6.2, 7.4, 8.3], "range": [0.7, 0.6, 0.5], "range_without_RPBE": [0.4, 0.3, 0.3]}}}, "in_rev-vdW-DF2": {"apart": {"CH3CH2CH2CH2*": "C to 3 Co; C to 1 Co; H to 1 Co", "CH3CH2CH2CH*": "C to 3 Co; H to 1 Co", "H*": "H to 3 Co"}, "along_the_path": {"before": {"eV_against_the_top_on_the_structures_mesh": -0.37, "parting_C1–H2_Å": 1.15, "bonded": "C to 3 Co; H to 1 Co"}, "top": {"eV_against_the_top_on_the_structures_mesh": 0.0, "parting_C1–H2_Å": 1.61, "bonded": "C to 3 Co; H to 1 Co (×2)"}, "after": {"eV_against_the_top_on_the_structures_mesh": -0.53, "parting_C1–H2_Å": 2.61, "bonded": "C to 3 Co; H to 3 Co; H to 1 Co"}}, "at_the_top": {"bonds_to_the_slab_Å": {"C1–Co(s)": [1.95, 2.02, 2.11], "H2–Co(s)": [1.52], "H3–Co(s)": [1.76]}, "own_bonds_Å": {"C1–H3": 1.17, "C1–C4": 1.53, "C4–C7": 1.54, "C7–C10": 1.52}, "bader_charge_e": -0.43, "bader_charges_e": {"C1": -0.41, "C4": 0.06, "C7": 0.05, "C10": 0.02}, "work_function_eV": {"clean": 5.21, "with_it": 4.5}, "d_band_centre_of_the_bonded_atoms_when_clean_eV": -1.39, "moment_of_the_cell_μB": {"clean": 106.89, "with_it": 105.37}, "largest_move_of_a_slab_atom_Å": 0.07, "wavenumbers_cm-1": "813i 51 78 105 134 170 224 292 337 376 410 548 741 825 850 857 948 1042 1056 1062 1197 1236 1286 1322 1362 1400 1411 1418 1439 1440 1828 2252 2876 2887 2899 2946 2953 2969 3005", "structure_Å": "C1 0.00 0.00 1.47; H2 -0.53 1.52 1.51; H3 -1.03 -0.47 1.74; C4 0.72 0.02 2.82; H5 1.60 0.69 2.74; H6 0.04 0.48 3.57; C7 1.17 -1.35 3.35; H8 1.91 -1.78 2.64; H9 1.71 -1.18 4.29; C10 0.03 -2.35 3.57; H11 0.41 -3.27 4.02; H12 -0.74 -1.93 4.23; H13 -0.46 -2.63 2.62; Co(s) -1.29 -0.83 0.03; Co(s) -0.04 1.35 0.07; Co(s) 1.19 -0.81 0.05"}}, "run_times": ["a search for a fragment's poses with the learned potential PET-MAD (77 atoms): 485 s on 16 vCPUs (AMD EPYC).", "a search for a step's saddles with the learned potential PET-MAD (77 atoms): 588 s on 16 vCPUs (AMD EPYC).", "rev-vdW-DF2 search for a saddle and its ends in our DFT code, with the learned potential PET-MAD choosing the steps, 2 runs (77 atoms): 1,276 to 1,503 s each on 16 vCPUs (AMD EPYC, Intel Xeon).", "rev-vdW-DF2 relaxation of a slab in our DFT code (64 atoms): 82 s on 16 vCPUs (Intel Xeon).", "rev-vdW-DF2 single point on a slab in our DFT code, with a search for lower electronic states, 3 runs (64 to 77 atoms): 125 to 431 s each on 16 vCPUs (AMD EPYC, Intel Xeon).", "r²SCAN+rVV10 single point on a slab in our DFT code, with a search for lower electronic states, 2 runs (64 to 77 atoms): 301 to 654 s each on 16 vCPUs (AMD EPYC, Intel Xeon).", "optB88-vdW single point on a slab in our DFT code, with a search for lower electronic states, 2 runs (64 to 77 atoms): 136 to 243 s each on 16 vCPUs (AMD EPYC).", "RPBE single point on a slab in our DFT code, with a search for lower electronic states, 2 runs (64 to 77 atoms): 103 to 273 s each on 16 vCPUs (AMD EPYC, Intel Xeon).", "searches for saddles and their ends with a learned potential, and not DFT (77 atoms): 17 s on one shared H100.", "rev-vdW-DF2 force constants of an adsorbate by finite differences in our DFT code, 3 runs (77 atoms): 463 to 1,099 s each on 16 vCPUs (AMD EPYC, Intel Xeon)."]}